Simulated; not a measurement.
{"material": "amorphous La₅₀Ni₄₄P₆", "nominal_atomic_percent": {"La": 50.0, "Ni": 44.0, "P": 6.0}, "how_its_cells_were_made": "The learned potential PET-MAD-S 1.6 cooled 6 melts of about 100 atoms (starting temperature 1900 to 2200 K) at 21 to 24 K/ps, with its pressure corrected to DFT's, to 45% of their starting temperature, and then to 300 K in a few ps. VASP, in r²SCAN at one k-point, without spin, then relaxed each glass's atoms and volume at 0 K. So fast a quench leaves more disorder than a real glass has, and the composition may really crystallise or unmix.", "cell": "Number 3 of 6. One cell's values scatter about the glass's.", "atoms_in_the_cell": {"La": 50, "Ni": 44, "P": 6}, "structure": {"method": "A learned potential's quench, relaxed in r²SCAN by VASP.", "cubic_cell_side_angstrom": 13.24, "positions_angstrom": {"La": [[1.6, 2.01, 12.07], [1.58, 9.84, 3.52], [9.67, 2.52, 7.75], [4.53, 1.14, 8.6], [10.34, 3.39, 0.29], [2.04, 3.42, 9.11], [1.67, 8.49, 11.49], [7.16, 9.73, 11.87], [13.14, 6.95, 8.77], [10.21, 12.0, 5.49], [12.82, 3.28, 3.21], [7.12, 2.4, 11.35], [11.17, 13.07, 1.51], [10.16, 8.4, 7.29], [0.26, 13.11, 4.74], [4.16, 9.61, 6.15], [4.79, 12.83, 11.77], [4.47, 6.73, 12.98], [9.34, 2.23, 3.99], [3.42, 1.03, 4.87], [3.36, 3.08, 1.81], [9.64, 13.08, 10.74], [11.94, 3.67, 10.49], [5.32, 4.03, 4.73], [12.9, 0.38, 8.61], [6.38, 11.34, 4.19], [6.82, 7.46, 4.37], [4.31, 10.19, 0.93], [10.46, 9.07, 10.74], [3.2, 6.02, 6.82], [10.05, 5.55, 4.98], [9.25, 5.72, 10.76], [5.08, 8.41, 9.32], [0.64, 5.36, 0.44], [13.09, 6.86, 4.28], [13.24, 10.09, 6.73], [8.03, 6.6, 1.04], [12.13, 8.69, 1.0], [6.78, 0.84, 6.14], [9.26, 9.82, 2.5], [3.36, 6.72, 3.2], [13.07, 3.64, 6.57], [7.01, 2.96, 1.64], [7.36, 12.62, 0.93], [7.53, 5.67, 7.62], [2.07, 12.97, 1.43], [7.7, 10.98, 8.14], [2.55, 11.21, 8.98], [5.1, 4.8, 10.03], [13.0, 11.65, 11.83]], "Ni": [[5.27, 3.54, 7.27], [10.77, 8.71, 4.59], [4.3, 10.18, 11.23], [7.82, 4.86, 3.58], [6.69, 9.29, 1.85], [2.86, 4.75, 11.8], [2.37, 11.7, 11.95], [2.25, 0.32, 10.2], [2.36, 11.87, 5.98], [7.75, 3.61, 6.0], [1.69, 8.05, 6.09], [0.78, 5.59, 11.03], [6.92, 6.93, 11.17], [4.84, 3.9, 12.98], [6.94, 4.95, 12.61], [7.18, 8.39, 7.11], [4.08, 2.45, 11.28], [6.04, 1.24, 3.47], [13.02, 2.25, 0.62], [2.34, 8.35, 8.43], [8.18, 13.17, 3.34], [5.41, 11.48, 9.23], [1.37, 10.24, 0.52], [12.01, 10.61, 3.98], [11.03, 6.14, 0.38], [10.7, 7.14, 2.59], [4.83, 1.45, 0.25], [7.15, 0.27, 9.58], [2.91, 3.09, 6.59], [2.76, 6.37, 9.91], [8.5, 9.55, 5.46], [7.13, 2.55, 8.43], [3.56, 11.63, 3.79], [12.72, 9.93, 9.37], [5.53, 5.18, 1.94], [10.14, 4.84, 2.35], [4.65, 13.11, 2.1], [4.76, 9.23, 3.44], [4.78, 12.16, 6.9], [8.04, 8.22, 9.48], [1.74, 7.94, 1.37], [1.96, 0.61, 7.48], [11.57, 1.59, 5.56], [13.01, 11.35, 1.99]], "P": [[10.69, 5.33, 8.02], [11.89, 1.17, 12.07], [12.04, 6.59, 11.66], [10.93, 11.23, 8.62], [9.89, 11.0, 12.9], [2.17, 4.15, 4.6]]}}, "density": {"method": "The volume that VASP's r²SCAN gave after the learned potential's quench.", "known_error": "Against 31 measured amorphous metals it was 3% high on average, and its root-mean-square error in a change was 9%.", "g_per_cm3": 6.95}, "resistivity": {"method": "Calculated by the Kubo–Greenwood formula, in r²SCAN without spin, by our plane-wave PAW DFT code, at 500 eV on a shifted 3×3×3 mesh. The formula's delta function is broadened to a half-width of 0.1 eV at 1/e of its height. The conductivity is averaged over the axes. The structure is VASP's relaxed one, with no thermal motion, so the temperature enters only by the Fermi function. Spin–orbit coupling, localisation beyond the cell, and a real sample's impurities, voids and surfaces are left out.", "known_error": "It narrowly missed our bar on 93 measured amorphous metals with under 40% of Mn, Fe and Co. It was about 10% low on average, and the root-mean-square error of the logarithm was 26% (32% among films), against 53% for one constant. By a split made afterwards, the 71 that are based on transition metals give 21% against 28%, with 83% of clearly different pairs in the right order, where our bar is 85%. All ten that measure over 300 µΩ cm came out at 0.4 to 0.7 of that. Only one of the 93 held nitrogen, and none was a boride or phosphide of an early transition metal.", "at_300_k_microohm_cm": 216.0, "at_other_broadenings_microohm_cm": {"0.05 eV": 222.0, "0.2 eV": 207.0, "0.4 eV": 199.0}, "notes_on_the_results": {"cautions": ["The ten checked alloys that were calculated at over 200 µΩ cm came out at 0.5 to 1.4 of their measured values, and mostly too low."]}}, "density_of_states": {"method": "Our sums over the same levels, in r²SCAN without spin, by our plane-wave PAW DFT code, each broadened by exp(−x²/s²) with s = 0.15 eV, and counting both spins.", "known_error": "It wasn't checked against measurements. A measured Sommerfeld coefficient is larger than the bare one, by the electrons' coupling to vibrations and spins.", "at_the_fermi_level_per_ev_and_atom": 0.78}, "run_times": ["r²SCAN ground state and Kubo–Greenwood sums in our DFT code (100 atoms): 655 s on 16 vCPUs (AMD EPYC)."]}